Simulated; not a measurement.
{"formula": "PdCu3Zn", "space_group": "C2/m", "property": "orbital make-up of the electronic states", "method": {"name": "r²SCAN, with Löwdin's projections of the states", "program": "our DFT code", "known_error": "In our tests on 61 crystals, our DFT code and VASP agreed within 0.05 eV on a centre and 1 point on a share nine times in ten, but another choice of orbitals often changes a share by 10 to 60% of itself, and typically moves a centre by 0.1 eV, or by 0.3 for an early metal's d and 0.7 for a metal's p."}, "notes": ["Our DFT code projects the states on free atoms' orbitals, made orthogonal by Löwdin's method, and our own script averages over energy, so counts and shares are approximate.", "A shell's centre is the mean energy of the middle 80% of its filled states, over all its element's atoms, and its marks are the means around their 10% and 90% points. Its count includes its share of the bonds, so a formally empty shell has one too.", "In our tests against measurement (in arXiv:1505.05245 and arXiv:2007.11150), r²SCAN put the d states of Zn and Cd 1.6 to 3.2 eV too high.", "Energies are from the Fermi level, and states are counted down to −12 eV, or −17 for Zn 3d. A shell may have gaps between its marks, so its centre is a mean and needn't be a level. Weight in a distant band can pull a mark far out, and the centre too.", "Densities of states are of both spins, and are converged to about 5%, except beside narrow peaks and in dips. Those at the Fermi level are averaged over about 0.1 eV, so beside a steep edge they take in its tail."], "caution": "Some of these results are doubtful; see the notes after them.", "values": {"filled_shells": {"Pd 4d": {"electrons_per_atom": 9.5, "centre_eV": -3.21, "lower_mark_eV": -5.2, "upper_mark_eV": -1.5}, "Cu 3d": {"electrons_per_atom": 9.8, "centre_eV": -2.8, "lower_mark_eV": -4.3, "upper_mark_eV": -1.7}, "Zn 3d": {"electrons_per_atom": 10.0, "centre_eV": -7.52, "lower_mark_eV": -7.8, "upper_mark_eV": -6.7}}, "states_at_the_fermi_level_per_eV_per_atom": 0.3, "mean_states_per_eV_per_atom_in_ranges_from_the_fermi_level": {"−1.5 to 0 eV": 0.5, "−0.3 to 0 eV": 0.33, "0 to 0.3 eV": 0.28, "0 to 1.5 eV": 0.26}, "shares_at_the_fermi_level_percent": {"Cu 3d": 21, "Pd 4d": 13, "Zn 3d": 1, "the rest": 66}, "states_at_the_fermi_level_per_eV_per_atom_of_its_element": {"Pd 4d": 0.19, "Cu 3d": 0.1, "Zn 3d": 0.009}}, "structure": {"cell": {"a": 7.157, "b": 4.113, "c": 8.865, "beta": 105.25}, "sites": [["Pd", "4i", 0.2495, 0, 0.2485], ["Cu", "4i", 0.0466, 0, 0.6392], ["Cu", "4i", 0.1466, 0, 0.9405], ["Cu", "4i", 0.3509, 0, 0.5522], ["Zn", "4i", 0.4498, 0, 0.8497]], "relaxed_in": "r²SCAN", "starting_structure": "a calculated one from the Alexandria database"}, "ground_state": {"method": "r²SCAN", "program": "our DFT code", "energy_above_hull_meV_per_atom": 95, "magnetic_order": "none"}, "notes_on_the_results": {"notes": ["Within 1.5 eV of the Fermi level the density of states, per eV and atom and averaged over about 0.1 eV, is highest (2.01) at the lower end of that range. Within 1.5 eV of the Fermi level it is lowest (0.22) at +0.70 eV.", "The rest of the states lies in shells that aren't named, such as most elements' outer s, or in no orbital, as between the atoms. At the Fermi level it is so large that the named shells are a poor description. Most metals' empty p shells aren't projected on, so their neighbours' counts and shares take in part of that weight.", "The remaining notes are on the crystal's structure and ground state.", "The crystal's structure is within 0.1 Å of space group R-3m.", "Started from a learned potential's guess instead, DFT relaxes the crystal into another form, with space group C2/m and 12.57 Å³ per atom, which is 18 meV per atom lower, and which the energy above the hull doesn't count."]}, "run_times": {"this_property": ["Our DFT code, r²SCAN single point with density of states (10 atoms, 400 k-points, 2,888-point k-mesh for the density of states): 38 s on 16 vCPUs (AMD EPYC)."]}}